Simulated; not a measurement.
{"formula": "MgZn7Se8", "space_group": "F-43m", "property": "a dopant's or impurity's charge states, levels and formation energy", "of": {"defect": "Ga on Zn's site", "site": ["Zn", "24g", 0.0001, 0.25, 0.25]}, "series": ["Guests on Zn's site in MgZn7Se8 (F-43m)", "Ga on Zn's site in different crystals"], "results": {"r²SCAN": {"method": {"name": "r²SCAN supercell at one k-point, searched from several starting structures in PBEsol, corrected for its size, and set against HSE06's band edges, with the energies of the states that are stable or nearly so from a larger supercell of 128 atoms", "program": "VASP 6.6.1 for the supercells and the alignment of the band edges, and our DFT code for the host's permittivities, gap in HSE06 and competing phases, with our own scripts for the search, the relaxations and the size correction", "known_error": "As it's run here, 16 levels of single donors were 0.12 eV from measured ones on average, or 39% of their mean depth. It gave no value for 4 more, which may be the harder ones. The tests of the method as it's run here weren't blind: the calculation, and our rules for which values count, were refined after results on those cases had been seen, though nothing was fitted to them. With earlier builds and no larger supercell, a blind test missed our pass mark on 20 donors, whose depths were 0.15 eV from measured ones on average (75% of the mean depth). Formation energies were checked only for 8 interstitial 3d metals in Si, and were 0.43 eV (16%) from measured ones on average, and mostly too low.", "formation_energies": "They are VASP's, all raised by 0.02 eV, which is our DFT code's difference from it on single points at a charge of +1, each with its own elements. That is because VASP's PAW files here are lighter."}, "values": {"host_band_gap_in_HSE06_eV": 2.5, "stable_charges": [1, 0], "further_charges_may_be_stable": true, "transition_levels": [{"charges": "+1/0", "above_valence_band_eV": null, "below_conduction_band_eV": null}], "formation_energy_with_fermi_level_at_valence_band_top_eV": {"+1": -1.21, "0": null, "-1": 3.79}, "formation_energy_with_fermi_level_in_mid_gap_eV": 0.04, "growth_for_these_energies": {"favours_the_defect": "most", "chemical_potentials_from_elements_at_0_K_eV": {"Ga": 0.0, "Zn": -0.32}, "in_equilibrium_with": ["the phases into which the crystal would decompose, in its place", "solid GaSe from the Materials Project", "solid ZnSe from the Materials Project"]}, "unpaired_electrons": {"+1": 0, "0": 1}}, "bader_charges": {"method": "Bader's partition of r²SCAN's density in our DFT code, on VASP's structures and spins, in units of e. They are usually much smaller than formal charges.", "by_the_cell's_charge": {"+1": {"guest": 1.12, "atom_that_it_replaces": 0.84, "nearest_neighbours": [{"element": "Se", "count": 4, "mean_charge": -0.9, "in_the_perfect_crystal": -0.94}]}}}, "second_code": {"method": "Our DFT code repeated the stable states in r²SCAN as single points on VASP's structures and spins, with its own PAW files and its own energies of the elements. It then searched each for a lower electronic state, with the spin free and the atoms held. The structures, the band edges, any change in a larger supercell and any hydrogen-like estimate are taken from the first calculation, so those aren't checked. For a localised carrier only the closed shell at its structure was repeated, since its energy is taken from that.", "formation_energy_from_the_elements_in_mid_gap": {"VASP_eV": 0.34, "dft_eV": 0.36, "difference_as_percent": 5.6}, "search_by_charge": {"+1": "It found no state more than 0.05 eV lower."}}}, "HSE06": {"method": {"name": "HSE06 supercell at one k-point, with the atoms relaxed from where r²SCAN left them after a search in PBEsol, and corrected for its size, with r²SCAN's changes of energy in a larger supercell of 128 atoms", "program": "Our DFT code, after the semilocal runs in VASP 6.6.1, with our own scripts for the search, the relaxations and the size correction", "known_error": "As it's run here, 19 levels of single donors were 0.10 eV from measured ones on average, or 32% of their mean depth. It gave no value for 1 more, which may be the harder ones. The tests of the method as it's run here weren't blind: the calculation, and our rules for which values count, were refined after results on those cases had been seen, though nothing was fitted to them. With an earlier build of VASP, no larger supercell and the atoms held, a blind test missed our pass mark on 20 donors, whose depths were 0.13 eV from measured ones on average (59% of the mean depth)."}, "values": {"host_band_gap_eV": 2.5, "stable_charges": [1, 0], "further_charges_may_be_stable": true, "transition_levels": [{"charges": "+1/0", "rests_on": "a hydrogen-like model with r²SCAN's band mass", "above_valence_band_eV": 2.47, "below_conduction_band_eV": 0.02, "kind": "shallow donor"}]}}, "DD-RSH-CAM": {"method": {"name": "DD-RSH-CAM supercell at one k-point, with the atoms relaxed from where r²SCAN left them after a search in PBEsol, and corrected for its size, with r²SCAN's changes of energy in a larger supercell of 128 atoms", "program": "Our DFT code, after the semilocal runs in VASP 6.6.1, with our own scripts for the search, the relaxations and the size correction", "known_error": "As it's run here, 20 levels of single donors were 0.15 eV from measured ones on average, or 50% of their mean depth, and mostly too deep. The tests of the method as it's run here weren't blind: the calculation, and our rules for which values count, were refined after results on those cases had been seen, though nothing was fitted to them. With an earlier build of VASP, no larger supercell and the atoms held, a blind test missed our pass mark on 17 donors, whose depths were 0.19 eV from measured ones on average (79% of the mean depth)."}, "values": {"host_band_gap_eV": 3.2, "stable_charges": [1, -1], "further_charges_may_be_stable": true, "transition_levels": [{"charges": "+1/-1", "above_valence_band_eV": 3.04, "below_conduction_band_eV": 0.16}]}}}, "agreement": "The functionals r²SCAN, HSE06 and DD-RSH-CAM agree that this defect can turn positive (a donor level), but not on whether it can also turn negative (an acceptor level): in r²SCAN and HSE06 it is stable at a charge of +1 and 0; in DD-RSH-CAM at +1 and −1. A level counts here however deep it is, and needn't dope the crystal. Further charges may be stable in each. No level has a value in two of them. Levels that aren't settled in r²SCAN are left out of this comparison, and may differ more. These results aren't independent: the hybrids start from r²SCAN's structures and spins, or from each other's, and try no other charge, and r²SCAN takes HSE06's band edges.", "formation_energy_from_the_elements_in_mid_gap": {"about": "The guest comes from its element at 0 K, and any atom that it replaces returns to its own, so no compound limits their chemical potentials. The Fermi level is in the middle of HSE06's gap, and each method has its own lowest charge there. The elements have r²SCAN's structures and magnetic orders in each method, but for weak moments and moves worth under 0.05 eV, and any change that r²SCAN found in a larger supercell is added in each. Unless it's noted otherwise, the r²SCAN and rev-vdW-DF2 values are VASP's, shifted by our DFT code's difference from it on single points in r²SCAN. The HSE06 value comes from the same code and supercells as its levels, with no dispersion forces. The rev-vdW-DF2 value comes from single points in VASP on r²SCAN's structures and spins, at each charge within 0.5 eV of the lowest in r²SCAN. HSE06's and rev-vdW-DF2's formation energies haven't been checked against measurements.", "r²SCAN": {"program": "VASP, shifted towards our DFT code", "charge": 1, "energy_eV": 0.36}, "HSE06": {"program": "our DFT code", "charge": 1, "energy_eV": 0.35, "by_charge_with_fermi_level_at_valence_band_top_eV": {"+1": -0.9}}, "rev-vdW-DF2": {"program": "VASP, shifted towards our DFT code", "charge": 1, "energy_eV": 0.33}, "agreement": {"on_the_sign": "they agree", "spread_eV": 0.03, "spread_as_percent_of_the_mean_size": 9}}, "explaining_quantities": {"about": "These are for the first supercell, and the charges that came out stable, except those whose energy is only an estimate. Each functional relaxes from the last one's structure, and stops once it's predicted to gain under 8 meV more (16 in r²SCAN, after its first step), so distances may be a few hundredths of an Å off its own minimum, or still the last one's. One k-point can split bonds that should be equal, by as much as 6% for a soft centre in a narrow gap, and so a splitting of that size doesn't show a real distortion. A guest's move off its site may be false too. Orbitals are Kohn–Sham ones at the supercell's one k-point, which misses the band edges, and count from that functional's own valence-band top with no correction for the cell's charge, so they aren't transition levels. The nearest atoms needn't all be bonded.", "host_band_edges_on_r²SCAN's_structure_with_the_mean_potentials_aligned": {"r²SCAN": {"valence_band_top_eV": 0.0, "conduction_band_bottom_eV": 1.95}, "HSE06": {"valence_band_top_eV": -0.34, "conduction_band_bottom_eV": 2.16}}, "host_static_permittivity_in_r²SCAN_principal_values": [9.2, 9.2, 9.2], "r²SCAN": {"moments_and_shares": "within VASP's atomic spheres", "nearest_atoms_of_the_replaced_atom_Å": {"Se": [2.45, 2.45, 2.47, 2.47]}, "by_charge": {"+1": {"nearest_atoms_Å": {"Se": [2.42, 2.42, 2.43, 2.44]}, "guest_off_its_site_Å": 0.0, "largest_move_of_a_host_atom_Å": 0.05, "the_cell's_moment_μB": 0, "highest_filled_orbital": {"eV": -0.18, "percent_on_the_guest": 0}, "lowest_empty_orbital": {"eV": 2.56, "percent_on_the_guest": 19}}, "0": {"is_settled": false, "nearest_atoms_Å": {"Se": [2.57, 2.57, 2.61, 2.61]}, "guest_off_its_site_Å": 0.08, "largest_move_of_a_host_atom_Å": 0.2, "percent_of_the_trapped_carrier_on_the_guest": 36}}}, "HSE06": {"moments_and_shares": "Hirshfeld's and Voronoi's, in our DFT code", "nearest_atoms_of_the_replaced_atom_Å": {"Se": [2.45, 2.45, 2.47, 2.47]}, "by_charge": {"+1": {"nearest_atoms_Å": {"Se": [2.43, 2.42, 2.43, 2.44]}, "guest_off_its_site_Å": 0.0, "largest_move_of_a_host_atom_Å": 0.05, "the_cell's_moment_μB": 0, "highest_filled_orbital": {"eV": -0.21, "percent_on_the_guest": 0}, "lowest_empty_orbital": {"eV": 3.13, "percent_on_the_guest": 12}}}}, "DD-RSH-CAM": {"moments_and_shares": "Hirshfeld's and Voronoi's, in our DFT code", "nearest_atoms_of_the_replaced_atom_Å": {"Se": [2.46, 2.46, 2.47, 2.47]}, "by_charge": {"+1": {"nearest_atoms_Å": {"Se": [2.41, 2.41, 2.42, 2.42]}, "guest_off_its_site_Å": 0.0, "largest_move_of_a_host_atom_Å": 0.05, "the_cell's_moment_μB": 0, "highest_filled_orbital": {"eV": -0.21, "percent_on_the_guest": 0}, "lowest_empty_orbital": {"eV": 3.83, "percent_on_the_guest": 12}}, "-1": {"nearest_atoms_Å": {"Se": [2.59, 2.59, 2.62], "Mg": [2.86], "Zn": [2.94, 2.94]}, "guest_off_its_site_Å": 1.56, "largest_move_of_a_host_atom_Å": 0.27, "the_cell's_moment_μB": 0, "highest_filled_orbital": {"eV": 1.62, "percent_on_the_guest": 32}, "lowest_empty_orbital": {"eV": 4.15, "percent_on_the_guest": 2}}}}}, "structure": {"host": {"relaxed_in": "r²SCAN", "relaxed_by": "our DFT code", "cell": {"a": 11.404}, "sites": [["Mg", "4a", 0, 0, 0], ["Zn", "4b", 0.5, 0.5, 0.5], ["Zn", "24g", 0.0001, 0.25, 0.25], ["Se", "16e", 0.128, 0.128, 0.128], ["Se", "16e", 0.6251, 0.6251, 0.6251]], "starting_structure": "an ordered model of a disordered alloy, made by putting other elements into a structure from the Materials Project or the Crystallography Open Database and relaxing it with the learned potential PET-OMat"}, "defect_in_r²SCAN": {"supercell_vectors_Å": [[0.0, 11.404, 0.0], [-11.404, 0.0, 0.0], [0.0, 0.0, 11.404]], "the_16_nearest_atoms_from_the_guest_by_charge_Å": {"+1": [["Se", 1.45, -1.36, -1.37], ["Se", 1.45, 1.37, 1.36], ["Se", -1.4, -1.41, 1.41], ["Se", -1.4, 1.41, -1.41], ["Mg", -0.01, -2.86, -2.87], ["Mg", -0.01, 2.87, 2.86], ["Zn", -2.87, 2.87, 0.04], ["Zn", -2.87, 0.04, 2.87], ["Zn", -2.87, -2.87, -0.04], ["Zn", -2.87, -0.04, -2.87], ["Zn", 0.04, 2.87, -2.87], ["Zn", 2.87, -2.88, 0.04], ["Zn", 2.87, -0.04, 2.88], ["Zn", 0.04, -2.87, 2.87], ["Zn", 2.87, 2.88, -0.04], ["Zn", 2.87, 0.04, -2.88]], "0, not settled": [["Se", 1.53, -1.53, -1.39], ["Se", 1.53, 1.39, 1.53], ["Se", -1.47, -1.52, 1.53], ["Se", -1.56, 1.47, -1.48], ["Zn", -0.02, 2.83, -2.83], ["Zn", 2.87, 2.82, 0.06], ["Zn", 2.87, -0.06, -2.82], ["Mg", -0.01, 2.82, 2.92], ["Zn", -2.91, 2.83, 0.06], ["Mg", -0.01, -2.92, -2.82], ["Zn", -2.91, -0.06, -2.84], ["Zn", -2.87, -2.92, 0.04], ["Zn", -2.88, -0.05, 2.92], ["Zn", 2.87, -0.08, 2.95], ["Zn", 2.87, -2.95, 0.07], ["Zn", 0.01, -2.94, 2.93]]}}}, "notes": {"on all the methods": ["Charges from +1 to −1 were calculated, in a supercell of 64 atoms whose images lie 11.4 Å apart. There, at one mean-value k-point, away from Γ, VASP relaxed 46 defect structures with PBEsol, and then, with r²SCAN, the best at each charge that the defect held. A relaxation stops, often at its first step in the second functional, once it is predicted to gain under 4 meV more in the first or 8 meV in the second (16 after its first step), and that gain is counted. One that runs out of steps may have up to 50 meV left. The size correction (after Kumagai and Oba) uses a static permittivity of 9.2. Of the structures in PBEsol, 20 began from random distortions on the reported site, at charges of +1, 0 and −1. Where PBEsol left other forms near the best there, the lowest few were relaxed in r²SCAN too. Last, three in PBEsol began from the best structure of a nearby charge. That stage found no clearly lower state that is counted. Each of two sites of Zn had its own search through the charges. The numbers here are for the site Zn2, on which the defect costs least in r²SCAN, to within 0.05 eV, at a charge of 0.", "The levels on the other site are only for information, and are from r²SCAN's energies in the first supercell, counted from HSE06's valence-band top. On Zn1 it costs 0.01 eV more in mid-gap, and has (+1/0) at 2.34 eV.", "Only the nearest neighbours are listed, so longer bonds may be left out.", "An element's sites are numbered in the order in which the structure lists them.", "Every value leaves out spin–orbit coupling, which in r²SCAN narrows the host's gap by 0.12 eV (6%).", "The host was relaxed with its symmetry kept. On a coarser k-mesh that both codes took, VASP's gap with the supercell's PAW files differs from our DFT code's in HSE06 by −0.019 eV (−0.7%), and in DD-RSH-CAM by −0.023 eV (−0.7%).", "DD-RSH-CAM's share of exact exchange comes from the electronic permittivity in r²SCAN, and wasn't made self-consistent. Fitted to the screening in the random-phase approximation on r²SCAN's bands, its inverse range is 1.22 Å⁻¹.", "The search can still miss a lower structure. In 91 settled defects of a random sample, twelve further random starting structures at each charge that they held lowered the least energy at some Fermi level by over 0.1 eV in 11, in r²SCAN's first supercell. The median of those falls was 0.4 eV (17% of the gap), and the largest 1.9 eV. Counting unstable charges too, 27 of 424 states fell by over 0.1 eV. This record's values include no such further random structures.", "To scale any error here, 0.1 eV is 4% of this crystal's gap in HSE06. The tests and other runs of ours that the methods' notes cite mostly used earlier builds of the programs."], "on r²SCAN": ["Aligned by the mean electrostatic potential, HSE06's valence-band top lies 0.34 eV below r²SCAN's, and its conduction-band bottom 0.20 eV above r²SCAN's, whose gap is 1.95 eV with the supercell's settings. Unless it is said below, a deep level stays put while those edges move, so its depth changes by that edge's shift.", "With r²SCAN, VASP also relaxed the states that are stable or nearly so in a larger supercell, of 128 atoms whose images lie 16.1 Å apart, and corrected them likewise. That changed their energies by +0.03 eV at +1, +0.01 eV at 0, −0.03 eV at 0 with the electron trapped and +0.02 eV at −1. The results include those changes, while the structures and the relaxation that follows a capture are the first cell's. Any other charge takes the change of the nearest one that was repeated without a trapped carrier. Counting from the valence-band top, the first cell alone gave (+1/0) at 2.39 eV. Not all of that is settled.", "It isn't known whether the defect can turn negative.", "At a charge of +1, it has 4 Se at 2.43 Å, where Zn had 4 Se at 2.46 Å. At a charge of 0 the defect has the localised electron. 36% of its orbital is on one Ga, with 47% in all on four Se nearby. The Ga's 4 bonds to Se, of 2.43 Å, lengthen by 0.16 Å.", "At a charge of −1 it or the atoms near it can rearrange, but the best such structure that was found misses being stable by 0.18 eV where it comes nearest: it has 3 Se at 2.61 to 2.65 Å, 1 Mg at 2.86 Å and 2 Zn at 2.93 Å, where Zn had 4 Se at 2.46 Å (of which 1 Se is now 3.84 Å away), and lies 1.6 Å off the site.", "These energies put the crystal 8 meV per atom above its competing phases of other formulas, which is within the functional's error, so it is taken as level with them, which narrows the chemical potentials' range or fixes them.", "The following capture's numbers are only for information, and aren't settled, since the energy of one of its two charges isn't. At a charge of 0 the defect can capture a hole from the valence-band top, which frees 2.32 eV. The atoms then move, by 3.5 amu^½ Å in mass-weighted distance, and give 0.56 eV to phonons, so the emission peaks at 1.76 eV. Of that relaxation, 0.08 eV is the correction for the cell's size, mostly for the ions' polarisation beyond it. The motion and its forces are only those within the cell. By the forces that set off that motion, the phonons' mean energy is 21 meV, and so the Huang–Rhys factor is 26. That makes the band 0.26 eV wide at half its height in the cold, and 0.41 eV at 300 K. The two states' parabolas cross 1.4 eV up, which is the classical barrier to capture without light. Any error in HSE06's gap passes into these energies.", "At a charge of 0 the electron is loosely trapped. In our tests such ones came out up to 1.1 eV deeper than in HSE06, so that charge's energy and levels aren't settled.", "These numbers aren't settled, and are only for information. With the Fermi level at the valence-band top, the formation energy came out at 1.11 eV at a charge of 0. A localised carrier's energy is from an orbital of the distorted cell without it, and moves with its band edge from r²SCAN to HSE06. Counted from the valence-band top, the runs put the level (+1/0) at 2.32 eV.", "With the Fermi level less than 1.21 eV above the valence-band top its energy is below zero, so it would form until it had pushed the Fermi level back.", "HSE06 often makes so wide a gap too narrow, by a few tenths of an eV or, in the widest, by over 2 eV, so levels may lie further from one edge or both than is given, and one just inside the true gap may be missed. The edges' error also passes into the formation energies of charged states, and of those with a shallow or localised carrier.", "The chemical potentials rest on energies at 0 K in r²SCAN, by our DFT code, of the elements, the host and any competing phases, each relaxed within its symmetry and searched for lower magnetic states in small cells. Those phases were picked from lists of known and predicted crystals by earlier calculations and learned potentials' estimates, so one may have been missed. Unmeasured cells that seem to be only the host with a little of the guest weren't counted.", "The formation energy depends only on the difference between the two chemical potentials, and other pairs may give the same."], "on HSE06": ["Our DFT code then relaxed the perfect cell and four of the defect's structures in HSE06, on the same lattice. The perfect cell's atoms hardly moved. The valence-band top and the gap of 2.50 eV are HSE06's by our DFT code for the crystal's own cell, whose atoms were relaxed likewise, but on a k-mesh and with its symmetry kept. That hardly changed the gap.", "At each structure's end our DFT code searched for a lower electronic state, with the net spin free. The atoms were held in that search, so it can miss a state that is lower only once they have moved. For the states that count it found none more than 0.03 eV lower.", "With r²SCAN, VASP also relaxed the states that are stable or nearly so in a larger supercell, of 128 atoms whose images lie 16.1 Å apart, and corrected them likewise. That changed their energies by +0.03 eV at +1, −0.03 eV at 0 and +0.02 eV at −1. HSE06 wasn't run in that cell, and its energies at those charges are given the same changes. Any other charge takes the change of the nearest one that was repeated without a trapped carrier. Where its own electron is spread and not trapped, that state takes the change of the one without it.", "As the Fermi level rises through the gap, the defect's charge goes from +1 to 0. (+1/0) is shallow: no deeper state of its electron was found, and a hydrogen-like model with a calculated band mass of 0.14 free-electron masses binds it by roughly 0.023 eV. No negative state was found to be stable in the gap (but no starting structure put a second electron into the first one's distortion).", "Counting from the valence-band top, the study from r²SCAN's energies, in the same gap, has (+1/0) at 2.32 eV. That study's energy at a charge of 0 isn't plain r²SCAN's, whose self-interaction tends to spread a carrier. The trapped electron's energy is taken from its orbital, as calculated in the same structure without that carrier. Not all of that study's levels are settled.", "At a charge of +1, it has 4 Se at 2.43 Å, where Zn had 4 Se at 2.46 Å.", "At a charge of −1 it can rearrange, but the best such structure that was found misses being stable by 0.21 eV where it comes nearest: it has 3 Se at 2.61 to 2.65 Å, 1 Mg at 2.86 Å and 2 Zn at 2.94 Å, where Zn had 4 Se at 2.46 Å (of which 1 Se is now 3.80 Å away), and lies 1.6 Å off the site.", "The defect's own relaxation in HSE06 gained 0.01 eV at +1, 0.01 eV at 0 and 0.01 eV at −1.", "A shallow level's depth isn't the hybrid's own, since the model takes the mass and permittivity that the study in r²SCAN used. HSE06 often makes so wide a gap too narrow, by a few tenths of an eV or, in the widest, by over 2 eV, so levels may lie further from one edge or both than is given, and one just inside the true gap may be missed."], "on DD-RSH-CAM": ["Our DFT code then relaxed the perfect cell and four of the defect's structures in DD-RSH-CAM, on the same lattice. The perfect cell's atoms moved by up to 0.01 Å, which gained 0.02 eV, and the defect's structures were given the same moves beforehand. The valence-band top and the gap of 3.20 eV are DD-RSH-CAM's by our DFT code for the crystal's own cell, whose atoms were relaxed likewise, but on a k-mesh and with its symmetry kept. That hardly changed the gap. DD-RSH-CAM's share of exact exchange falls from 100% at short range to 16% at long range, which is the inverse of the crystal's electronic permittivity, and is half way between at 0.4 Å.", "At each structure's end our DFT code searched for a lower electronic state, with the net spin free. The atoms were held in that search, so it can miss a state that is lower only once they have moved. For the states that count it found none more than 0.03 eV lower.", "With r²SCAN, VASP also relaxed the states that are stable or nearly so in a larger supercell, of 128 atoms whose images lie 16.1 Å apart, and corrected them likewise. That changed their energies by +0.03 eV at +1, −0.03 eV at 0 and +0.02 eV at −1. DD-RSH-CAM wasn't run in that cell, and its energies at those charges are given the same changes. Any other charge takes the change of the nearest one that was repeated without a trapped carrier. Where its own electron is spread and not trapped, that state takes the change of the one without it.", "As the Fermi level rises through the gap, the defect's charge goes from +1 to −1. (+1/−1) lies 3.04 eV above the valence-band top and 0.16 eV below the conduction-band bottom. It takes more than one electron at once, but there the charge 0 lies 0.07 eV higher, so near that a negative U isn't shown.", "Counting from the valence-band top, the study from r²SCAN's energies, in HSE06's gap of 2.5 eV, has (+1/0) at 2.32 eV. That puts (+1/0) 0.17 eV below HSE06's conduction-band bottom. That study's energy at a charge of 0 isn't plain r²SCAN's, whose self-interaction tends to spread a carrier. The trapped electron's energy is taken from its orbital, as calculated in the same structure without that carrier. Not all of that study's levels are settled.", "At a charge of +1, it has 4 Se at 2.41 Å, where Zn had 4 Se at 2.46 Å. At a charge of −1, it has 3 Se at 2.59 to 2.62 Å, 1 Mg at 2.86 Å and 2 Zn at 2.94 Å, where Zn had 4 Se at 2.46 Å (of which 1 Se is now 3.75 Å away), and lies 1.6 Å off the site.", "The defect's own relaxation in DD-RSH-CAM gained 0.01 eV at +1, 0.02 eV at 0 and 0.02 eV at −1.", "The following capture's numbers are only for information, and aren't settled, since one of its two states isn't counted as stable. At a charge of −1 the defect can capture a hole from the valence-band top, which frees 2.97 eV. The atoms then rearrange, by 13.7 amu^½ Å in mass-weighted distance, and give 0.99 eV to phonons, so the emission peaks at 1.98 eV. Of that relaxation, 0.09 eV is the correction for the cell's size, mostly for the ions' polarisation beyond it. The motion and its forces are only those within the cell. An atom moves by 1.5 Å or more, even to the nearest copy of the final structure. By the forces that set off that motion, the phonons' mean energy is 17 meV, and so the Huang–Rhys factor is 57. That makes the band 0.31 eV wide at half its height in the cold, and 0.54 eV at 300 K. The two states' parabolas cross 0.99 eV up, which is the classical barrier to capture without light. Any error in DD-RSH-CAM's gap passes into these energies. This capture is at the level (0/−1), 2.97 eV above the valence-band top and 0.23 eV below the conduction-band bottom. That isn't among the levels above, since the state at a charge of 0 misses being stable by 0.07 eV where it comes nearest. In that state, with one unpaired electron and 63% of the atoms' spin on one Ga and three Se, it has 4 Se at 2.54 to 2.57 Å, where Zn had 4 Se at 2.46 Å.", "No starting structure put a second electron into the first one's distortion, so a state with two may lie lower than any here, which would deepen its level or add one."]}, "run_times": ["HSE06 single point, with a search for lower states, in our DFT code (64 atoms): 235 s on 8 vCPUs (AMD EPYC).", "HSE06 relaxation, with a search for lower states, in our DFT code, 5 runs (64 atoms): 91 to 482 s each on 8 vCPUs (AMD EPYC, Intel Xeon).", "HSE06 band edges of the host in our DFT code (16 atoms): 20 s on 16 vCPUs (AMD EPYC).", "HSE06 relaxation of the host's own cell in our DFT code (16 atoms): 105 s on 8 vCPUs (Intel Xeon).", "HSE06 band edges of the host in our DFT code (16 atoms): 64 s on 8 vCPUs (AMD EPYC).", "DD-RSH-CAM single point, with a search for lower states, in our DFT code, 2 runs (64 atoms): 280 to 389 s each on 8 vCPUs (AMD EPYC).", "DD-RSH-CAM relaxation, with a search for lower states, in our DFT code, 5 runs (64 atoms): 210 to 806 s each on 8 vCPUs (AMD EPYC).", "DD-RSH-CAM band edges of the host in our DFT code (16 atoms): 48 s on 16 vCPUs (AMD EPYC).", "DD-RSH-CAM relaxation of the host's own cell in our DFT code (16 atoms): 224 s on 8 vCPUs (Intel Xeon).", "DD-RSH-CAM band edges of the host in our DFT code (16 atoms): 260 s on 8 vCPUs (Intel Xeon).", "HSE06 single point of a reference in our DFT code, 2 runs (2 to 4 atoms): 15 to 23 s each on 8 vCPUs (AMD EPYC).", "r²SCAN single point, with a search for lower states, in our DFT code, 3 runs (64 atoms): 57 to 96 s each on 8 vCPUs (AMD EPYC, Intel Xeon).", "r²SCAN single point of a reference in our DFT code, 2 runs (2 to 4 atoms): 4 s each on 8 vCPUs (AMD EPYC)."]}